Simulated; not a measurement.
{"formula": "SrAuScSe3", "space_group": "P2_1/m", "property": "infrared spectrum", "method": {"name": "r²SCAN, from the harmonic vibrations at Γ and the Born charges", "program": "dft", "known_error": "In our tests of r²SCAN on 200 measured infrared and Raman lines of 41 crystals, half of the frequencies were within 1.6% and nine in ten within 7%, soft ones worst, but no intensity was compared with a measurement."}, "notes": ["By symmetry, the optical modes are 12Ag + 6Bg, seen in Raman spectra alone; and 5Au + 10Bu, seen in infrared spectra alone.", "Only a few kinds of bond are examined in naming a mode's motion, so it may also stretch others.", "The lines are at their harmonic, transverse frequencies, and a negative one is imaginary. Stability away from Γ wasn't calculated. Intensities are areas, averaged over directions and for a mole of the formula as it's written. A relative one has the largest as 100, and is null where symmetry forbids the line. Brackets give the direction of the field that is absorbed. Only the main shares of the kinetic energy are given."], "caution": "Some of these results are doubtful; see the notes after them.", "structure": {"cell": {"a": 8.034, "b": 4.033, "c": 9.32, "beta": 105.9}, "sites": [["Sr", "2e", 0.2157, 0.25, 0.2563], ["Au", "2e", 0.1138, 0.25, 0.5823], ["Sc", "2e", 0.6787, 0.25, 0.166], ["Se", "2e", 0.0946, 0.25, 0.8595], ["Se", "2e", 0.5617, 0.25, 0.8623], ["Se", "2e", 0.6982, 0.25, 0.4644]], "relaxed_in": "r²SCAN", "starting_structure": "a calculated one from the Open Quantum Materials Database"}, "values": {"infrared_active_lines": 15, "strongest_line_cm-1": null}, "ground_state": {"method": "r²SCAN", "program": "dft", "energy_above_hull_meV_per_atom": 66, "magnetic_order": "none"}, "notes_on_the_results": {"notes": ["In r²SCAN the gap is only 0.05 eV, under our limit of 0.1 eV, below which the response to a field may not be converged. So the spectrum's numbers are only as calculated, and the instability is unsure too. None but the number of lines counts as a value.", "The Born charges, as means over directions and each element's atoms, are 2.95 for Sr, 1.36 for Au, 3.62 for Sc and −2.64 for Se. A line's dipole needn't follow from the mean Born charges, since their principal values run from 0.48 to 2.54 for Au, from 1.83 to 4.70 for Sc and from −3.58 to −1.95 for Se.", "An imaginary frequency means that in r²SCAN the crystal would distort along that vibration. Moving the atoms along the vibration at 26i cm⁻¹ would lower the space group to P2_1.", "The highest longitudinal wave lies at 267 cm⁻¹.", "Spin–orbit coupling closes the gap in r²SCAN, so these values, which leave it out, may be far off.", "The remaining notes are on the crystal's structure and ground state.", "In r²SCAN, a gap as narrow as this crystal's is often half the real one, or less."]}, "run_times": {"this_property": ["r²SCAN DFPT Γ-point phonons, permittivity and Born charges with their ground state (12 atoms, 144 k-points, 1,440-point k-mesh for the field's response in a reduced basis): 35 min on 16 vCPUs (Intel Xeon).", "r²SCAN DFPT permittivity and Born charges with their ground state (12 atoms, 540 k-points, further k-points of its own for the field's response): 6.1 min on 16 vCPUs (Intel Xeon).", "r²SCAN DFPT Γ-point phonons with their ground state (12 atoms, 540 k-points): 9.5 min on 16 vCPUs (Intel Xeon).", "Together these used 13 vCPU-hours."]}}